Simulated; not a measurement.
{"formula": "SmPd2Ge", "space_group": "Pnma", "property": "orbital make-up of the electronic states", "method": {"name": "r²SCAN, with Löwdin's projections of the states", "program": "our DFT code", "known_error": "In our tests on 61 crystals, our DFT code and VASP agreed within 0.05 eV on a centre and 1 point on a share nine times in ten, but another choice of orbitals often changes a share by 10 to 60% of itself, and typically moves a centre by 0.1 eV, or by 0.3 for an early metal's d and 0.7 for a metal's p."}, "notes": ["Our DFT code projects the states on free atoms' orbitals, made orthogonal by Löwdin's method, and our own script averages over energy, so counts and shares are approximate.", "A shell's centre is the mean energy of the middle 80% of its filled states, over all its element's atoms, and its marks are the means around their 10% and 90% points. Its count includes its share of the bonds, so a formally empty shell has one too.", "Energies are from the Fermi level, and states are counted down to −12 eV, or −17 for Sm 5d, Ge 4s and Ge 4p. A shell may have gaps between its marks, so its centre is a mean and needn't be a level. Weight in a distant band can pull a mark far out, and the centre too.", "Densities of states are of both spins, and are converged to about 5%, except beside narrow peaks and in dips. Those at the Fermi level are averaged over about 0.1 eV, so beside a steep edge they take in its tail.", "The rest of the states lies in shells that aren't named, such as most elements' outer s, or in no orbital, as between the atoms. Most metals' empty p shells aren't projected on, so their neighbours' counts and shares take in part of that weight.", "The d shell of Sm is wide enough to take in part of the neighbours' states, so its weight in the filled states and at the Fermi level can be too high.", "The remaining notes are on the crystal's structure and ground state.", "Sm is calculated as trivalent, with its 4f electrons held in the core, so their moment and levels are left out. Its PAW file is pslibrary's, regenerated with an added f projector that was set by agreement with VASP."], "values": {"filled_shells": {"Sm 5d": {"electrons_per_atom": 2.0, "centre_eV": -2.8, "lower_mark_eV": -6.6, "upper_mark_eV": -0.5}, "Pd 4d": {"electrons_per_atom": 9.3, "centre_eV": -3.49, "lower_mark_eV": -5.0, "upper_mark_eV": -2.1}, "Ge 4s": {"electrons_per_atom": 1.4, "centre_eV": -9.36, "lower_mark_eV": -10.2, "upper_mark_eV": -4.1}, "Ge 4p": {"electrons_per_atom": 3.0, "centre_eV": -3.41, "lower_mark_eV": -5.6, "upper_mark_eV": -0.7}}, "states_at_the_fermi_level_per_eV_per_atom": 0.38, "mean_states_per_eV_per_atom_in_ranges_from_the_fermi_level": {"−1.5 to 0 eV": 0.44, "−0.3 to 0 eV": 0.32, "0 to 0.3 eV": 0.44, "0 to 1.5 eV": 0.48}, "shares_at_the_fermi_level_percent": {"Sm 5d": 34, "Ge 4p": 26, "Pd 4d": 24, "Ge 4s": 1, "the rest": 15}, "states_at_the_fermi_level_per_eV_per_atom_of_its_element": {"Sm 5d": 0.51, "Pd 4d": 0.18, "Ge 4s": 0.018, "Ge 4p": 0.4}}, "structure": {"cell": {"a": 7.531, "b": 7.036, "c": 5.66}, "sites": [["Sm", "4c", 0.0318, 0.25, 0.1486], ["Pd", "8d", 0.1788, 0.0519, 0.5885], ["Ge", "4c", 0.3784, 0.25, 0.8508]], "relaxed_in": "r²SCAN", "starting_structure": "a calculated one from the Materials Project"}, "ground_state": {"method": "r²SCAN", "program": "our DFT code", "energy_above_hull_meV_per_atom": 0, "magnetic_order_without_4f_moments": "none"}, "notes_on_the_results": {"notes": ["Within 1.5 eV of the Fermi level the density of states, per eV and atom and averaged over about 0.1 eV, is highest (0.60) at −0.75 eV. Within 1.5 eV of the Fermi level it is lowest (0.30) at −0.40 eV."]}, "run_times": {"this_property": ["Our DFT code, r²SCAN single point with density of states (16 atoms, 175 k-points, 1,080-point k-mesh for the density of states): 75 s on 16 vCPUs (AMD EPYC)."]}}